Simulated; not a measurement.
{"formula": "LiScTiO4", "space_group": "Imma", "property": "effective masses", "method": {"name": "r²SCAN without spin–orbit coupling or phonons, as the bare bands' conductivity masses, averaged over each edge's carriers at 300 K", "program": "The DFT code and BoltzTraP2 26.3.1", "known_error": "In our tests against HSE06 with spin–orbit coupling, r²SCAN's mean masses were 8% off for the electrons of 12 semiconductors and 13% off for the holes of nine, which were mostly too light."}, "notes": ["A carrier's mass is the harmonic mean over directions.", "The distance to the next band is the least at one k-point, among the states within 0.1 eV of the edge.", "The remaining notes are on the crystal's structure and ground state.", "The gap in r²SCAN is typically 20 to 30% too narrow, by our tests."], "values": {"electron_mass_mₑ": 1.2, "electron_masses_by_direction_mₑ": {"along a": 0.78, "along b": 1.4, "along c": 1.8}, "electron_density_of_states_mass_mₑ": 1.2, "effective_density_of_conduction_states_at_300_K_per_cm3": 3.2e+19, "conduction_bottom_at": "Γ", "distance_to_the_next_conduction_band_eV": 0.14, "hole_mass_mₑ": 2.2, "hole_masses_by_direction_mₑ": {"along a": 1.2, "along c": 3.0, "along b": 6.3}, "hole_density_of_states_mass_mₑ": 3.1, "effective_density_of_valence_states_at_300_K_per_cm3": 1.3e+20, "valence_top_at": "Γ", "distance_to_the_next_valence_band_eV": 0.04}, "structure": {"cell": {"a": 5.932, "b": 6.206, "c": 8.589}, "sites": [["Li", "4e", 0, 0.25, 0.613], ["Sc", "4a", 0, 0, 0], ["Ti", "4c", 0.25, 0.25, 0.25], ["O", "8h", 0, 0.0366, 0.2445], ["O", "8i", 0.2336, 0.25, 0.0232]], "relaxed_in": "r²SCAN", "starting_structure": "a calculated one from the Alexandria database"}, "ground_state": {"method": "r²SCAN", "program": "dft", "energy_above_hull_meV_per_atom": 46, "magnetic_order": "none"}, "run_times": {"this_property": ["r²SCAN single point with band energies, 2 runs (14 atoms, 4×4×4 k-mesh): 8 s (bands at 15 k-points) and 22 s (bands at 64 k-points) on 4 vCPUs (Intel Xeon).", "r²SCAN single point with band energies, 4 runs (14 atoms, 4×4×4 k-mesh): from 8 s (bands at 264 k-points) to 18 s (bands at 320 k-points) on 16 vCPUs (Intel Xeon), summing to 52 s.", "BoltzTraP2, band interpolation and Boltzmann transport (14 atoms, 5 bands, 597 irreducible k-points): 24 s on 4 vCPUs (Intel Xeon).", "Together these used 17 vCPU-minutes."]}}